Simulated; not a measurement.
{"formula": "HoI2Cl", "space_group": "C2/m", "property": "refractive index and optical absorption", "method": {"name": "r²SCAN+rVV10 by independent particles, moved to HSE06's gap, without excitons, local fields, phonons or spin–orbit coupling", "program": "our DFT code", "known_error": "We have no test with 4f electrons held in the core, and in our tests on 54 other crystals with direct gaps over 1.2 eV, it missed the refractive index measured below the gap by 3% on average."}, "notes": ["Local fields would lower the index and the absorption most for light polarised perpendicular to its layers. In our tests on four layered semiconductors, that index less the one within the layers was 0.2 to 0.6 too high, so a large birefringence may be half the real one, and a small one many times too small or of the wrong sign. If p, d or f levels of I form a band edge, spin–orbit coupling mixes them, which can brighten a weak or forbidden transition, though not one that parity forbids, and can shrink the spread between polarisations. The 4f electrons of Ho are held in the core, so every transition from or to them is missing, and the real crystal can absorb light below these onsets.", "The onsets share the error of HSE06's gap. In our tests on six semiconductors with 4f electrons in the core, HSE06's gap was narrower than the measured one, mostly an edge of absorption, by 0.35 eV on average and by up to 0.6.", "Coordinates of k are in the reciprocal axes of the conventional cell.", "The remaining notes are on the crystal's structure and ground state.", "Ho is calculated as trivalent, with its 4f electrons held in the core, so their moment and levels are left out. Its PAW file is pslibrary's, regenerated with an added f projector that was set by agreement with VASP.", "The gap in r²SCAN+rVV10 is usually too narrow, but the 4f levels that are left out, above all Pr's and Tb's, can really lie inside a wide gap, and make the real one narrower still.", "With spin–orbit coupling a gap in r²SCAN+rVV10 is usually too narrow, so it needn't be nearer the real one than the gap without.", "The ground state's values with spin–orbit coupling are our DFT code's without it, plus the changes that VASP finds in r²SCAN, since our DFT code can't add it with our PAW files that hold 4f electrons in the core."], "caution": "Some of these results are doubtful; see the notes after them.", "values": {"refractive_index_at_long_wavelengths": 1.96, "electronic_permittivity": 3.83, "refractive_index_at_589_nm": 2.02, "refractive_index_at_589_nm_by_polarisation": {"at 46° from c": 1.98, "along b": 2.0, "at 27° from a": 2.09}, "birefringence_at_long_wavelengths": 0.097, "birefringence_at_589_nm": 0.117, "abbe_number": 20, "onset_of_direct_absorption_at_1_per_μm_eV": 4.2, "onset_above_band_gap_eV": 0.37, "onset_of_direct_absorption_at_10_per_μm_eV": 4.39, "direct_absorption_at_589_nm_per_μm": 0, "efficiency_of_an_ideal_solar_cell_0.5_μm_thick_by_direct_absorption_percent": 0.0}, "structure": {"cell": {"a": 7.437, "b": 12.25, "c": 7.277, "beta": 108.54}, "sites": [["Ho", "4g", 0, 0.1607, 0], ["I", "8j", 0.249, 0.169, 0.7468], ["Cl", "4i", 0.1933, 0, 0.2116]], "relaxed_in": "r²SCAN+rVV10", "starting_structure": "a calculated one from the Open Quantum Materials Database"}, "ground_state": {"method": "r²SCAN+rVV10", "program": "our DFT code", "energy_above_hull_meV_per_atom": 20, "magnetic_order_without_4f_moments": "none"}, "notes_on_the_results": {"notes": ["Every transition is moved up by 0.61 eV, which makes the least direct gap 3.95 eV, as in HSE06. The band gap in HSE06 is 3.83 eV, and without phonons nothing is absorbed between the two.", "The transition across r²SCAN+rVV10's least direct gap, at the zone-boundary point k = (0, 1, 0), is forbidden or nearly so: its Kane energy 2|p|²/m is under 0.01 eV. The first transition at that point whose mean Kane energy is 1 eV or more lies 0.29 eV higher.", "Some polarisation reaches 1 per μm at 4.16 eV, and at 4.38 eV all of them do, a spread of 0.22 eV. The first polarisation lies at 21° from c and the last along b, 90° apart.", "Up to 11 eV, the mean ε₂, smoothed by 0.1 eV, has peaks of 4.5 at 5.2 eV, 5.1 at 7.6 eV and 5.9 at 8.8 eV.", "Spin–orbit coupling, which is left out, narrows the least direct gap by an estimated 0.15 eV, and may move the onsets by as much.", "The remaining notes are on the crystal's structure and ground state.", "The ground state's band edges weren't searched for again with spin–orbit coupling, so its gap with that may be too wide."]}, "run_times": {"this_property": ["Our DFT code, HSE06 single point with band energies (8 atoms, 3×3×3 k-mesh, bands at 6 k-points): 92 s on 16 vCPUs (Intel Xeon).", "Our DFT code, r²SCAN+rVV10 single point with independent-particle optics (8 atoms, 63 k-points, 115 bands, k·p interpolation between the k-points): 98 s on 4 vCPUs (Intel Xeon).", "Our DFT code, r²SCAN+rVV10 single point with independent-particle optics (8 atoms, 63 k-points, 1 k-point for the optics, 31 empty bands): 36 s on 4 vCPUs (Intel Xeon).", "Together these used 33 vCPU-minutes."]}}